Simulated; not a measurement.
{"formula": "YZr2N3", "space_group": "P-3m1", "property": "orbital make-up of the electronic states", "method": {"name": "r²SCAN, with Löwdin's projections of the states", "program": "our DFT code", "known_error": "In our tests on 61 crystals, our DFT code and VASP agreed within 0.05 eV on a centre and 1 point on a share nine times in ten, but another choice of orbitals often changes a share by 10 to 60% of itself, and typically moves a centre by 0.1 eV, or by 0.3 for an early metal's d and 0.7 for a metal's p."}, "notes": ["Our DFT code projects the states on free atoms' orbitals, made orthogonal by Löwdin's method, and our own script averages over energy, so counts and shares are approximate.", "A shell's centre is the mean energy of the middle 80% of its filled states, over all its element's atoms, and its marks are the means around their 10% and 90% points. Its count includes its share of the bonds, so a formally empty shell has one too.", "What a shell has below the lowest energy that is counted, as in the 2s bands of N, O and F, is left out, so its count can be short.", "Energies are from the Fermi level, and states are counted down to −12 eV. A shell may have gaps between its marks, so its centre is a mean and needn't be a level. Weight in a distant band can pull a mark far out, and the centre too.", "Densities of states are of both spins, and are converged to about 5%, except beside narrow peaks and in dips. Those at the Fermi level are averaged over about 0.1 eV, so beside a steep edge they take in its tail.", "The rest of the states lies in shells that aren't named, such as most elements' outer s, or in no orbital, as between the atoms. Most metals' empty p shells aren't projected on, so their neighbours' counts and shares take in part of that weight.", "The d shell of Y is wide enough to take in part of the neighbours' states, so its weight in the filled states and at the Fermi level can be too high."], "structure": {"cell": {"a": 3.297, "c": 8.135}, "sites": [["Y", "1a", 0, 0, 0], ["Zr", "2d", "1/3", "2/3", 0.3393], ["N", "1b", 0, 0, 0.5], ["N", "2d", "1/3", "2/3", 0.8187]], "relaxed_in": "r²SCAN", "starting_structure": "a calculated one from the Open Quantum Materials Database"}, "values": {"filled_shells": {"Y 4d": {"electrons_per_atom": 1.6, "centre_eV": -4.03, "lower_mark_eV": -5.9, "upper_mark_eV": -0.8}, "Zr 4d": {"electrons_per_atom": 2.4, "centre_eV": -4.21, "lower_mark_eV": -6.3, "upper_mark_eV": -0.6}, "N 2p": {"electrons_per_atom": 4.1, "centre_eV": -4.74, "lower_mark_eV": -6.2, "upper_mark_eV": -3.4}}, "states_at_the_fermi_level_per_eV_per_atom": 0.26, "mean_states_per_eV_per_atom_in_ranges_from_the_fermi_level": {"−1.5 to 0 eV": 0.18, "−0.3 to 0 eV": 0.24, "0 to 0.3 eV": 0.29, "0 to 1.5 eV": 0.35}, "shares_at_the_fermi_level_percent": {"Zr 4d": 62, "Y 4d": 18, "N 2p": 16, "the rest": 3}, "states_at_the_fermi_level_per_eV_per_atom_of_its_element": {"Y 4d": 0.29, "Zr 4d": 0.48, "N 2p": 0.085}}, "ground_state": {"method": "r²SCAN", "program": "our DFT code", "energy_above_hull_meV_per_atom": 9, "magnetic_order": "none"}, "notes_on_the_results": {"notes": ["Within 1.5 eV of the Fermi level the density of states, per eV and atom and averaged over about 0.1 eV, is highest (0.41) at +1.20 eV. Within 1.5 eV of the Fermi level it is lowest (0.12) at the lower end of that range."]}, "run_times": {"this_property": ["Our DFT code, r²SCAN single point with density of states (6 atoms, 720 k-points, 4,232-point k-mesh for the density of states): 11 s on 16 vCPUs (AMD EPYC)."]}}